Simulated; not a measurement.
{"formula": "CaSnO2S", "space_group": "P4mm", "property": "dielectric response", "method": {"name": "r²SCAN perturbation theory, at 0 K", "program": "dft", "known_error": "In our tests against measurements, in r²SCAN, electronic permittivities of main-group and closed-shell compounds were typically 4% too high (65 crystals), and static ones under 20 were 4% off (85, mostly measured at room temperature)."}, "notes": ["In our tests on crystals that have gaps under 1.5 eV and no Pb or Bi, the electronic permittivity was up to 40% off.", "The indices and the reflectance, at normal incidence, hold well below the gap and above the vibrations, and the polarisability is by Clausius and Mossotti's relation. A single permittivity is a mean over directions, and the single index and the reflectance follow from the mean electronic permittivity. The principal indices are listed lowest first, and the birefringence is their spread.", "Tensors have x along a and y in the plane of a and b, and a Born tensor is that of the atom at its site's listed position, with a row for each direction of the field.", "The listed frequencies are harmonic, at Γ and transverse, with each degenerate set given once. Stability away from Γ wasn't calculated.", "The static permittivity is for a cell that keeps its shape, so it leaves out any part from a piezoelectric strain.", "The values leave out spin–orbit coupling.", "The remaining notes are on the crystal's structure and ground state.", "The gap in r²SCAN is typically 20 to 30% too narrow, by our tests."], "caution": "Some of these results are doubtful; see the notes after them.", "values": {"static_permittivity": 10.0, "electronic_permittivity": 4.45, "ionic_permittivity": 5.6, "refractive_index": 2.11, "principal_refractive_indices": [2.05, 2.05, 2.221], "birefringence": 0.171, "reflectance_below_the_gap": 0.127, "electronic_polarisability_Å3_per_formula_unit": 10.9, "static_permittivity_tensor": [[10.0, 0, 0], [0, 10.0, 0], [0, 0, 10.1]], "electronic_permittivity_tensor": [[4.2, 0, 0], [0, 4.2, 0], [0, 0, 4.93]], "born_charges_e": [{"site": "Ca", "mean": 2.47, "tensor": [[2.44, 0, 0], [0, 2.44, 0], [0, 0, 2.53]]}, {"site": "Sn", "mean": 4.02, "tensor": [[3.98, 0, 0], [0, 3.98, 0], [0, 0, 4.09]]}, {"site": "O", "mean": -2.36, "tensor": [[-1.72, 0, 0], [0, -3.2, 0], [0, 0, -2.15]]}, {"site": "S", "mean": -1.78, "tensor": [[-1.51, 0, 0], [0, -1.51, 0], [0, 0, -2.32]]}], "infrared_active_frequencies_cm-1": [131, 203, 249, 334, 358, 423, 609], "permittivity_that_each_adds": [0.8, 0.5, 0.4, 2.08, 1.15, 0.16, 0.5], "other_optical_frequencies_cm-1": [298], "highest_polar_longitudinal_frequency_cm-1": 680}, "structure": {"cell": {"a": 3.842, "c": 5.791}, "sites": [["Ca", "1a", 0, 0, 0], ["Sn", "1b", 0.5, 0.5, 0.3708], ["O", "2c", 0.5, 0, 0.2438], ["S", "1b", 0.5, 0.5, 0.7784]], "relaxed_in": "r²SCAN", "starting_structure": "a calculated one from the Open Quantum Materials Database"}, "ground_state": {"method": "r²SCAN", "program": "dft", "energy_above_hull_meV_per_atom": 22, "magnetic_order": "none"}, "notes_on_the_results": {"notes": ["The k-mesh may be coarse for the vibrations. It wasn't refined further, since a small error in their forces would change the static permittivity by under 4%.", "The least direct gap is only 1.26 eV in r²SCAN, whose gaps are usually too narrow, so the electronic permittivity and the figures that grow with it may be too large. In our tests r²SCAN's ε∞ was 7% above measurement in GaAs, but 29% in Cu₂O, whose band edge has d states.", "Of the 5.60 that the ions add to the mean permittivity, 2.08 comes from the vibration at 334 cm⁻¹ (kinetic energy 84% O and 10% Ca), 1.15 from that at 358 cm⁻¹ (39% S, 34% Sn and 27% O) and 0.80 from that at 131 cm⁻¹ (66% S and 26% Sn). The polar vibrations' mean frequency, weighted by what each adds and taken over inverse squares, is 242 cm⁻¹.", "The lowest optical vibration's kinetic energy is 66% S and 26% Sn, and the highest one's 95% O."]}, "run_times": {"this_property": ["r²SCAN DFPT Γ-point phonons, permittivity and Born charges with their ground state (5 atoms, 256 k-points, further k-points of its own for the field's response): 16 s on 16 vCPUs (AMD EPYC)."]}}